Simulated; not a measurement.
{"formula": "Hf(AsO4)F", "space_group": "C2/m", "property": "dielectric response", "method": {"name": "r²SCAN perturbation theory, at 0 K", "program": "dft", "known_error": "In our tests against measurements, in r²SCAN, electronic permittivities under 5, in transition metals' compounds, were typically 10% off (4 crystals), and static ones under 20 were 4% off (85, mostly measured at room temperature)."}, "notes": ["The indices and the reflectance, at normal incidence, hold well below the gap and above the vibrations, and the polarisability is by Clausius and Mossotti's relation. A single permittivity is a mean over directions, and the single index and the reflectance follow from the mean electronic permittivity. The principal indices are listed lowest first, and the birefringence is their spread.", "Tensors have x along a and y in the plane of a and b, and a Born tensor is that of the atom at its site's listed position, with a row for each direction of the field. An element's sites are numbered in the structure's order.", "The listed frequencies are harmonic, at Γ and transverse, with each degenerate set given once. Stability away from Γ wasn't calculated.", "The values leave out spin–orbit coupling.", "The remaining notes are on the crystal's structure and ground state.", "The gap in r²SCAN is typically 20 to 30% too narrow, by our tests."], "values": {"static_permittivity": 11.5, "electronic_permittivity": 3.35, "ionic_permittivity": 8.19, "refractive_index": 1.83, "principal_refractive_indices": [1.803, 1.831, 1.857], "birefringence": 0.055, "reflectance_below_the_gap": 0.086, "electronic_polarisability_Å3_per_formula_unit": 9.4, "static_permittivity_tensor": [[11.4, 0, 0.2], [0, 11.5, 0], [0.2, 0, 11.8]], "electronic_permittivity_tensor": [[3.35, 0, -0.01], [0, 3.25, 0], [-0.01, 0, 3.45]], "born_charges_e": [{"site": "Hf", "mean": 5.45, "tensor": [[5.52, 0, 0.79], [0, 5.54, 0], [0.03, 0, 5.3]]}, {"site": "As", "mean": 4.03, "tensor": [[4.08, 0, -0.52], [0, 3.63, 0], [0.23, 0, 4.37]]}, {"site": "O1", "mean": -1.89, "tensor": [[-1.04, 0, 0.18], [0, -1.08, 0], [-0.02, 0, -3.56]]}, {"site": "O2", "mean": -2.01, "tensor": [[-3.56, 0, -0.81], [0, -0.99, 0], [-0.61, 0, -1.47]]}, {"site": "O3", "mean": -2.12, "tensor": [[-1.47, 0.46, 0.49], [0.39, -3.16, -0.36], [0.51, -0.14, -1.72]]}, {"site": "F", "mean": -1.35, "tensor": [[-2.06, 0, -0.62], [0, -0.77, 0], [-0.66, 0, -1.22]]}], "infrared_active_frequencies_cm-1": [91, 177, 179, 198, 200, 270, 293, 310, 329, 333, 376, 408, 435, 511, 743, 859, 934, 970], "permittivity_that_each_adds": [0.02, 1.84, 0.02, 1.94, 1.96, 0.08, 0.04, 0.19, 0.31, 0.26, 0.08, 0.29, 0.06, 0.28, 0.38, 0.18, 0.09, 0.15], "other_optical_frequencies_cm-1": [100, 109, 118, 134, 164, 179, 192, 231, 295, 295, 314, 329, 412, 414, 428, 506, 516, 818, 897, 911, 965], "highest_polar_longitudinal_frequency_cm-1": 1056}, "structure": {"cell": {"a": 8.796, "b": 6.658, "c": 6.416, "beta": 107.49}, "sites": [["Hf", "4i", 0.2153, 0, 0.1179], ["As", "4i", 0.3503, 0, 0.7064], ["O", "4i", 0.2308, 0, 0.4533], ["O", "4i", 0.4565, 0, 0.2644], ["O", "8j", 0.1962, 0.3142, 0.1401], ["F", "4i", 0.0239, 0, 0.8335]], "relaxed_in": "r²SCAN", "starting_structure": "a calculated one from the Alexandria database"}, "ground_state": {"method": "r²SCAN", "program": "dft", "energy_above_hull_meV_per_atom": 0, "magnetic_order": "none"}, "notes_on_the_results": {"notes": ["Of the 8.19 that the ions add to the mean permittivity, 1.96 comes from the vibration at 200 cm⁻¹ (kinetic energy 39% Hf, 30% O, 19% F and 13% As), 1.94 from that at 198 cm⁻¹ (40% O, 38% Hf and 16% F) and 1.84 from that at 177 cm⁻¹ (47% O, 25% Hf, 15% As and 12% F). The polar vibrations' mean frequency, weighted by what each adds and taken over inverse squares, is 218 cm⁻¹.", "The lowest optical vibration's kinetic energy is 76% O and 20% F, and the highest one's 88% O and 11% As.", "The structure's symmetry forbids piezoelectricity."]}, "run_times": {"this_property": ["r²SCAN DFPT Γ-point phonons, permittivity and Born charges with their ground state (14 atoms, 48 k-points, further k-points of its own for the field's response): 20 s on 16 vCPUs (Intel Xeon)."]}}